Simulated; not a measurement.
{"formula": "Co8PdS8", "space_group": "Fm-3m", "property": "relaxed structure and formation energy", "method": {"name": "r²SCAN", "program": "dft", "known_error": "On magnetic metals in our tests, it missed measured formation enthalpies by 0.08 eV per atom and volumes by 2% on average. Its competing phases and elements may have used any of our builds. Put on one zero, their energies agreed within 0.13 meV per atom in nine of ten, but about one magnetic run in fifty ended in another state."}, "notes": ["A learned potential took the relaxation's first steps, and DFT finished it. No distortion of lower symmetry was looked for, except any that an order of spins or orbitals brings, so the crystal may be unstable against one.", "The hull is built from a list of measured and predicted phases of these elements, in the same method. Most of those were relaxed by a learned potential and then loosely by DFT, which in a few left the potential's cell as it was.", "In our tests the cohesive energies of 22 transition metals missed by 0.4 eV per atom on average, and a compound carries its elements' errors in proportion.", "The states at the Fermi level are averaged over about 0.1 eV.", "A label such as S1 counts that element's sites, in the structure's order.", "Our list of phases has no other structure of this formula, so none was compared."], "caution": "Some of these results are doubtful; see the notes after them.", "structure": {"cell": {"a": 9.933}, "sites": [["Co", "32f", 0.3736, 0.3736, 0.3736], ["Pd", "4a", 0, 0, 0], ["S", "8c", 0.25, 0.25, 0.25], ["S", "24e", 0.2493, 0, 0]], "relaxed_in": "r²SCAN", "before_relaxation": {"source": "a calculated one from the Open Quantum Materials Database", "space_group": "Fm-3m", "cell": {"a": 9.973}, "sites": [["Co", "32f", 0.3732, 0.3732, 0.3732], ["Pd", "4a", 0, 0, 0], ["S", "8c", 0.25, 0.25, 0.25], ["S", "24e", 0.2489, 0, 0]]}}, "values": {"formation_energy_eV_per_atom": -0.429, "energy_above_hull_meV_per_atom": 53, "cohesive_energy_eV_per_atom": 4.28, "band_gap_eV": 0.0, "states_at_fermi_level_per_eV_per_atom": 0.41, "unenhanced_sommerfeld_coefficient_mJ_per_K2_per_mol_of_atoms": 0.97, "density_g_per_cm3": 5.66, "volume_Å3_per_atom": 14.41, "magnetic_order": "antiferromagnetic", "kind_of_order_is_decided_in_this_method": false, "net_moment_μB_per_formula_unit": 0.0, "dimensions_of_bonding": 3, "is_polar": false, "nearest_neighbours_Å": {"Co–S": 2.13, "Pd–S": 2.48}, "neighbours": {"Co": "4 S (1 at 2.13 and 3 at 2.16 Å) and 3 Co at 2.51 Å [CoS₄ tetrahedron]", "Pd": "6 S at 2.48 Å [PdS₆ octahedron]", "S1": "4 Co at 2.13 Å", "S2": "4 Co at 2.16 Å and 1 Pd at 2.48 Å"}, "lowest_mixture_of_other_formulas": [{"formula": "CoS", "space_group": "F-43m", "share_of_atoms": 0.918, "formation_energy_eV_per_atom": -0.51, "structure_is_from": "our own calculations"}, {"formula": "Pd3S", "space_group": "Cmcm", "share_of_atoms": 0.047, "formation_energy_eV_per_atom": -0.27, "structure_is_from": "the Materials Project"}, {"formula": "CoPd2", "space_group": "I4/mmm", "share_of_atoms": 0.035, "formation_energy_eV_per_atom": -0.025, "structure_is_from": "Alexandria"}], "energy_above_that_mixture_meV_per_atom": 53}, "notes_on_the_results": {"notes": ["Through its 4 S, Co shares edges with 3 Co, and corners with 6 Co (Co–S–Co 109 to 110°) and 3 Pd. Through its 6 S, Pd shares corners with 24 Co.", "The formation energy is relative to ferromagnetic fcc Co (lower in r²SCAN than its usual form), fcc Pd (ferromagnetic in r²SCAN, unlike the real metal; the moments lower that metal by about 10 meV per Pd atom) and orthorhombic S₈.", "The relaxed crystal is itself among the listed phases, one from OQMD.", "The magnetic order is undecided, since the lowest states are too close to rank with confidence. DFT often gives a metal weak moments that the real one lacks, so this one's may not be real."]}, "run_times": {"relaxation_and_ground_state": ["r²SCAN single point, 8 runs (17 atoms): from 10 s (6×6×6 k-mesh, light settings) to 32 s (6×6×6 k-mesh, spin-polarised, light settings) on 4 vCPUs (AMD EPYC), summing to 2.5 min.", "r²SCAN single point, 18 runs (spin-polarised): from 13 s (17 atoms, 6×6×6 k-mesh, light settings) to 53 s (34 atoms, 108 k-points, light settings) on 16 vCPUs (AMD EPYC), summing to 7.7 min.", "r²SCAN relaxation, 7 runs: from 8 s (17 atoms, 6×6×6 k-mesh, 4 steps) to 48 s (34 atoms, 72 k-points, spin-polarised, 7 steps) on 16 vCPUs (AMD EPYC), summing to 3.5 min.", "r²SCAN single point, 5 runs (17 atoms, 6×6×6 k-mesh, spin-polarised, light settings): 53 s to 2.5 min each on 16 vCPUs (AMD EPYC), summing to 9.1 min.", "r²SCAN single point with band energies (17 atoms, 7×7×7 k-mesh, bands at 106 k-points, spin-polarised): 44 s on 16 vCPUs (AMD EPYC).", "Together these used 5.8 vCPU-hours."]}}